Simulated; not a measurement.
{"formula": "Mg17PdGa11", "space_group": "Cm", "property": "electric field gradients and quadrupole couplings", "method": {"name": "r²SCAN", "program": "our DFT code", "known_error": "In our tests on 74 crystals, 83 quadrupole couplings of various elements lay typically 10% from the measured ones, and within 25% four times in five, though small ones can be far off."}, "notes": ["The gradients are for atoms at rest. Vzz is the tensor's principal value of largest size. A coupling is the size of eQVzz/h, for the isotope's tabulated quadrupole moment Q (Stone, IAEA, INDC(NDS)-0833, 2021). A site's number counts its element's sites in the structure's order.", "The gradient at Pd is what is left of large parts that cancel. In our repeats of gradients over 0.3 × 10²¹ V/m² that passed our other checks, our DFT code's and VASP's sizes differed by over a quarter at 3 of 36 sites of Pd and 12 of 55 of Pt."], "caution": "Some of these results are doubtful; see the notes after them.", "structure": {"cell": {"a": 10.355, "b": 14.537, "c": 8.921, "beta": 125.11}, "sites": [["Mg", "2a", 0, 0, 0], ["Mg", "2a", 0.0023, 0, 0.35], ["Mg", "2a", 0.3159, 0, 0.0479], ["Mg", "2a", 0.3465, 0, 0.683], ["Mg", "2a", 0.6187, 0, 0.6391], ["Mg", "4b", 0.0166, 0.3037, 0.6598], ["Mg", "4b", 0.047, 0.3605, 0.3467], ["Mg", "4b", 0.2012, 0.1976, 0.0318], ["Mg", "4b", 0.334, 0.334, 0.3505], ["Mg", "4b", 0.3458, 0.3451, 0.7316], ["Mg", "4b", 0.4482, 0.1582, 0.9479], ["Pd", "2a", 0.8149, 0, 0.5222], ["Ga", "2a", 0.6324, 0, 0.1698], ["Ga", "4b", 0.094, 0.0924, 0.7119], ["Ga", "4b", 0.1889, 0.1846, 0.5364], ["Ga", "4b", 0.2272, 0.4058, 0.9786], ["Ga", "4b", 0.2808, 0.09, 0.3426], ["Ga", "4b", 0.4982, 0.3158, 0.1573]], "relaxed_in": "r²SCAN", "starting_structure": "a calculated one from the Open Quantum Materials Database"}, "values": {"sites": {"Mg1": {"Vzz_1e21_V_per_m2": 0.34, "asymmetry": 0.47, "isotope": "25Mg", "quadrupole_coupling_size_MHz": 1.63, "highest_NQR_line_MHz": 0.47}, "Mg2": {"Vzz_1e21_V_per_m2": -0.38, "asymmetry": 0.04, "isotope": "25Mg", "quadrupole_coupling_size_MHz": 1.82, "highest_NQR_line_MHz": 0.546}, "Mg3": {"Vzz_1e21_V_per_m2": 0.63, "asymmetry": 0.38, "isotope": "25Mg", "quadrupole_coupling_size_MHz": 3.06, "highest_NQR_line_MHz": 0.892}, "Mg4": {"Vzz_1e21_V_per_m2": 0.34, "asymmetry": 0.03, "isotope": "25Mg", "quadrupole_coupling_size_MHz": 1.66, "highest_NQR_line_MHz": 0.497}, "Mg5": {"Vzz_1e21_V_per_m2": -1.12, "asymmetry": 0.83, "isotope": "25Mg", "quadrupole_coupling_size_MHz": 5.39, "highest_NQR_line_MHz": 1.46}, "Mg6": {"Vzz_1e21_V_per_m2": 0.57, "asymmetry": 0.2, "isotope": "25Mg", "quadrupole_coupling_size_MHz": 2.73, "highest_NQR_line_MHz": 0.812}, "Mg7": {"Vzz_1e21_V_per_m2": 0.55, "asymmetry": 0.81, "isotope": "25Mg", "quadrupole_coupling_size_MHz": 2.65, "highest_NQR_line_MHz": 0.722}, "Mg8": {"Vzz_1e21_V_per_m2": 0.54, "asymmetry": 0.4, "isotope": "25Mg", "quadrupole_coupling_size_MHz": 2.6, "highest_NQR_line_MHz": 0.758}, "Mg9": {"Vzz_1e21_V_per_m2": -0.65, "asymmetry": 0.83, "isotope": "25Mg", "quadrupole_coupling_size_MHz": 3.14, "highest_NQR_line_MHz": 0.854}, "Mg10": {"Vzz_1e21_V_per_m2": -0.82, "asymmetry": 0.98, "isotope": "25Mg", "quadrupole_coupling_size_MHz": 3.94, "highest_NQR_line_MHz": 1.05}, "Mg11": {"Vzz_1e21_V_per_m2": 0.62, "asymmetry": 0.2, "isotope": "25Mg", "quadrupole_coupling_size_MHz": 2.99, "highest_NQR_line_MHz": 0.891}, "Pd": {"Vzz_1e21_V_per_m2": -2.32, "asymmetry": 0.82, "isotope": "105Pd", "quadrupole_coupling_size_MHz": 37.0, "highest_NQR_line_MHz": 10.1}, "Ga1": {"Vzz_1e21_V_per_m2": -4.48, "asymmetry": 0.12, "Vzz_axis": "at 19° to its shortest bond (to Pd)", "isotope": "69Ga", "quadrupole_coupling_size_MHz": 18.5, "highest_NQR_line_MHz": 9.29}, "Ga2": {"Vzz_1e21_V_per_m2": -1.76, "asymmetry": 0.37, "Vzz_axis": "at 81° to its shortest bond (to Ga)", "isotope": "69Ga", "quadrupole_coupling_size_MHz": 7.3, "highest_NQR_line_MHz": 3.73}, "Ga3": {"Vzz_1e21_V_per_m2": -2.84, "asymmetry": 0.53, "Vzz_axis": "at 43° to its shortest bond (to Ga)", "isotope": "69Ga", "quadrupole_coupling_size_MHz": 11.8, "highest_NQR_line_MHz": 6.14}, "Ga4": {"Vzz_1e21_V_per_m2": 1.89, "asymmetry": 0.47, "Vzz_axis": "at 33° to its shortest bond (to Ga)", "isotope": "69Ga", "quadrupole_coupling_size_MHz": 7.82, "highest_NQR_line_MHz": 4.05}, "Ga5": {"Vzz_1e21_V_per_m2": -1.93, "asymmetry": 0.69, "Vzz_axis": "at 49° to its shortest bond (to Ga)", "isotope": "69Ga", "quadrupole_coupling_size_MHz": 7.96, "highest_NQR_line_MHz": 4.29}, "Ga6": {"Vzz_1e21_V_per_m2": -1.73, "asymmetry": 0.94, "Vzz_axis": "at 52° to its shortest bond (to Ga)", "isotope": "69Ga", "quadrupole_coupling_size_MHz": 7.16, "highest_NQR_line_MHz": 4.07}}}, "ground_state": {"method": "r²SCAN", "program": "our DFT code", "energy_above_hull_meV_per_atom": 45, "magnetic_order": "none"}, "notes_on_the_results": {"notes": ["At Ga2, a coarser mesh of k-points changes the gradient by 7%.", "At Ga4, a coarser mesh of k-points changes the gradient by 6%.", "At Ga5, a coarser mesh of k-points changes the gradient by 6%.", "At Ga6, a coarser mesh of k-points changes the gradient by 5%.", "By Löwdin's projections, Ga1's p orbital along the axis of Vzz holds 1.17 electrons, and the two across it 1.01 each on average; Ga3's p orbital along the axis of Vzz holds 1.12 electrons, and the two across it 0.96 each on average; Ga5's p orbital along the axis of Vzz holds 1.12 electrons, and the two across it 0.96 each on average. These counts move charge from anions to cations, so they compare only between sites with like neighbours, and to about 0.03 electron. In our tests an imbalance of under 0.2 electron followed the gradient poorly.", "At Mg1, Mg2, Mg3, Mg4, Mg5, Mg6, Mg7, Mg8, Mg9, Mg10, Mg11 and Pd, a coarser mesh of k-points may change the gradient by up to a quarter, or by 0.04 × 10²¹ V/m² where it is small.", "Where the asymmetry is near 1, Vzz's sign and axis say little."]}, "run_times": {"this_property": ["Our DFT code, r²SCAN single point with electric field gradients, 2 runs (29 atoms): 56 s (96 k-points) and 62 s (192 k-points) on 16 vCPUs (Intel Xeon).", "Our DFT code, r²SCAN single point (29 atoms, 180 k-points): 2.4 min on 16 vCPUs (Intel Xeon).", "Together these used 70 vCPU-minutes."]}}